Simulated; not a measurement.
{"formula": "Hg3Se2Cl2", "space_group": "I2_13", "property": "second-order optical susceptibility", "method": {"name": "r²SCAN perturbation theory to third order, for the electrons at low frequency with the ions held, on the structure from r²SCAN+rVV10", "program": "The DFT code, with our own scripts for the figures over directions", "known_error": "In our tests on 17 crystals with gaps over 1.5 eV in r²SCAN, a main entry was typically 15% from the one measured with infrared light and at worst 3 times it, in NaNO₂, and small entries were far rougher."}, "notes": ["The response has local fields but no excitons, and keeps r²SCAN's own gap, which is about 2.3 eV on its k-mesh, though a mesh can miss the band edges.", "d is half of χ⁽²⁾, in Voigt's notation with x, y and z along a, b and c. Symmetry, and Kleinman's at low frequency, gives the entries that aren't listed, and all change sign in the inverted crystal.", "A powder's d is Kurtz and Perry's root mean square over orientations, which ignores phase matching. The largest d is a size, without its sign.", "Miller's ratio is the powder's d over the cube of the mean linear susceptibility.", "A direction in square brackets is a lattice vector's.", "The tests that give the known error had no compound of Hg.", "The values leave out spin–orbit coupling.", "The remaining notes are on the crystal's structure and ground state.", "The gap in r²SCAN+rVV10 is typically 20 to 30% too narrow, by our tests."], "values": {"powder_d_pm_per_V": 0.65, "largest_d_with_pump_and_harmonic_polarised_alike_pm_per_V": 0.89, "light_polarised_for_that_d": "along [111]", "d_pm_per_V": {"d14": -0.77}, "refractive_index": 2.351, "miller_ratio_pm_per_V": 0.007}, "structure": {"cell": {"a": 9.058}, "sites": [["Hg", "12b", 0.3084, 0, 0.25], ["Se", "8a", 0.2768, 0.2768, 0.2768], ["Cl", "8a", 0.0189, 0.0189, 0.0189]], "relaxed_in": "r²SCAN+rVV10", "starting_structure": "a measured one from the Crystallography Open Database"}, "ground_state": {"method": "r²SCAN+rVV10", "program": "dft", "energy_above_hull_meV_per_atom": 0, "magnetic_order": "none"}, "run_times": {"this_property": ["r²SCAN DFPT Raman tensors and χ⁽²⁾ with their ground state (14 atoms, 3×3×3 k-mesh, 5×5×5 k-mesh for the density and further k-points of its own for the field's response): 1.8 min on 16 vCPUs (Intel Xeon)."]}}